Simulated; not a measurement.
{"formula": "Cd4TeSe3", "space_group": "P-43m", "property": "point defect", "of": {"defect": "F on Se's site"}, "method": {"name": "HSE06 supercell at one k-point, with the atoms relaxed from where r²SCAN+rVV10 left them after a search in PBEsol, and corrected for its size, with r²SCAN+rVV10's changes of energy in a larger supercell of 96 atoms", "program": "VASP 6.6.1, with our DFT code for the band gap and the permittivities, and pydefect 0.10.1 for the correction", "known_error": "Twenty donors' levels were 0.13 eV from measured ones on average, but the eight deeper than 0.1 eV were 0.3 off and the worst 1.2; those tests had no larger supercell and no relaxation in the hybrid."}, "notes": ["Charges from +1 to −1 were calculated, in a supercell of 48 atoms whose images lie 10.7 Å apart. There, at one mean-value k-point, away from Γ, VASP relaxed eight defect structures with PBEsol, and then, with r²SCAN+rVV10, the best at each charge that the defect held. A relaxation stops, often at its first step in the second functional, once it is predicted to gain under 4 meV more in the first or 8 meV in the second, and that gain is counted. One that runs out of steps may have up to 50 meV left. The size correction (after Kumagai and Oba) uses a static permittivity of 10.2.", "A DX centre isn't ruled out, since the search has missed that deep state of charge −1 in other such donors. Only the nearest neighbours are listed, so longer bonds may be left out.", "A shallow level's depth isn't the hybrid's own, since the model takes its mass and permittivity from the study in r²SCAN.", "The remaining notes are on the crystal's structure and ground state.", "Without spin–orbit coupling, a narrow gap in r²SCAN+rVV10 of a compound of Sb, Te, Hg or Tl can be too wide as well as too narrow.", "With spin–orbit coupling a gap in r²SCAN+rVV10 is usually too narrow, so it needn't be nearer the real one than the gap without."], "caution": "Some of these results are doubtful; see the notes after them.", "structure": {"cell": {"a": 6.206}, "sites": [["Cd", "4e", 0.2589, 0.2589, 0.2589], ["Te", "1a", 0, 0, 0], ["Se", "3c", 0, 0.5, 0.5]], "relaxed_in": "r²SCAN+rVV10", "starting_structure": "an ordered model of a disordered alloy, made by putting other elements into a structure from the Materials Project or the Crystallography Open Database and relaxing it with the learned potential PET-OMat"}, "values": {"host_band_gap_eV": 1.42, "stable_charges": [1, 0], "further_charges_may_be_stable": true, "transition_levels": [{"charges": "+1/0", "above_valence_band_eV": 1.41, "below_conduction_band_eV": 0.01, "kind": "shallow donor"}]}, "ground_state": {"method": "r²SCAN+rVV10", "program": "our DFT code", "energy_above_hull_meV_per_atom": 11, "magnetic_order": "none"}, "notes_on_the_results": {"notes": ["VASP then relaxed the perfect cell and three of the defect's structures in HSE06, on the same lattice but without dispersion forces. The perfect cell's atoms moved by up to 0.01 Å, which gained 0.00 eV, and the defect's structures were given the same moves beforehand. The valence-band top is the perfect cell's highest level, moved by r²SCAN's step from its k-point to the true top. The gap of 1.42 eV is HSE06's by our DFT code on r²SCAN's structure, plus the 0.02 eV by which relaxing widened it at the cell's k-point. These values leave out spin–orbit coupling, which narrows the ground state's gap by 0.16 eV.", "With r²SCAN+rVV10, VASP also relaxed the states that are stable or nearly so in a larger supercell, of 96 atoms whose images lie 15.2 Å apart, and corrected them likewise. That changed their energies by +0.03 eV at +1, 0.00 eV at 0 and −0.03 eV at −1. HSE06 wasn't run in that cell, and its energies at those charges are given the same changes.", "As the Fermi level rises through the gap, the defect's charge goes from +1 to 0. (+1/0) is shallow: no deeper state of its electron was found, and a hydrogen-like model with a calculated band mass of 0.11 free-electron masses binds it by roughly 0.014 eV. No negative state was found to be stable in the gap (though the crossing (+1/−1) lies only 0.11 eV inside the conduction band).", "Counting from the valence-band top, the study from r²SCAN+rVV10's energies, in HSE06's gap of 1.40 eV on r²SCAN's structure, has (+1/−1) at 1.28 eV.", "At a charge of +1, it has 2 Cd at 2.20 Å, where Se had 4 Cd at 2.66 Å, and lies 0.9 Å off the site.", "At a charge of −1 it can rearrange, but the best such structure that was found misses being stable by 0.24 eV where it comes nearest: it has 2 Cd at 2.20 Å, where Se had 4 Cd at 2.66 Å, and lies 1.3 Å off the site, and 2 Cd atoms have moved 0.7 to 0.8 Å towards the defect's site.", "The defect's own relaxation in HSE06 gained 0.01 eV at +1, 0.00 eV at 0 and 0.01 eV at −1.", "Another form of this crystal is 3 meV per atom lower, so this one may be unstable to a distortion that this supercell can't hold."]}, "run_times": {"this_property": ["Our DFT code, r²SCAN single point, 2 runs (8 atoms): 8 s (54 k-points) and 12 s (256 k-points) on 4 vCPUs (AMD EPYC).", "Our DFT code, r²SCAN single point with band energies, 3 runs (8 atoms, 5×5×5 k-mesh): from 9 s (bands at 2 k-points) to 17 s (bands at 36 k-points) on 4 vCPUs (AMD EPYC), summing to 36 s.", "Our DFT code, HSE06 single point with band energies (8 atoms, 54 k-points, bands at 1 k-point): 26 s on 16 vCPUs (AMD EPYC).", "Our DFT code, r²SCAN DFPT Γ-point phonons, permittivity and Born charges with their ground state (8 atoms, 5×5×5 k-mesh, 7×7×7 k-mesh for the density and further k-points of its own for the field's response): 76 s on 16 vCPUs (AMD EPYC).", "pydefect, finite-size charge corrections, 11 runs: 2 to 3 s each on 4 vCPUs, summing to 25 s.", "Its runs, timed or not, include those on the perfect crystal, and the semilocal search for the defect's structures."]}}